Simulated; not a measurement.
{"formula": "CaZrO3", "space_group": "R-3", "property": "surface energy and band edges", "of": {"face": "(1 0 -1 4)", "termination": "O, with 2 O at 0.70 Å beneath it as cut"}, "method": {"name": "r²SCAN on a slab, with HSE06 for the band edges that are marked so", "program": "dft", "known_error": "In our tests on ten faces, ionisation energies were on average 0.4 eV off in HSE06 and 0.8 in r²SCAN, and up to 1.1 and 1.7 too low (MgO), and seven faces' affinities 0.3 and 0.4 eV off on average, and up to 0.9 and 1.2; the surface energy is untested."}, "notes": ["The band edges are the crystal's own, and leave out the face's states in the gap.", "The cut breaks 13.1 Ca–O (2.32 to 2.43 Å) and 4.4 Zr–O (2.19 Å) bonds per nm², for the two new faces together.", "The slab is bare and stoichiometric. A learned potential (PET-OMat) chose its cut and starting positions, from which r²SCAN relaxed it, with its middle held. A reconstruction may have been missed.", "The remaining notes are on the crystal's structure and ground state.", "The gap in r²SCAN is typically 20 to 30% too narrow, by our tests."], "values": {"surface_energy_J_per_m2": 1.08, "ionisation_energy_eV": 6.84, "electron_affinity_eV": 1.46, "ionisation_energy_hse06_eV": 7.58, "electron_affinity_hse06_eV": 1.06, "gap_at_face_eV": 4.59, "filled_surface_states_above_valence_top_eV": 0.49, "empty_surface_states_below_conduction_bottom_eV": 0.3, "tensile_surface_stress_averaged_over_directions_N_per_m": 1.1, "outer_atoms_move_out_from_slab_middle_A": {"O": -0.12}}, "structure": {"cell": {"a": 5.58, "c": 15.2}, "sites": [["Ca", "6c", 0, 0, 0.1387], ["Zr", "6c", 0, 0, 0.3514], ["O", "18f", 0.0214, 0.3903, 0.923]], "relaxed_in": "r²SCAN", "starting_structure": "a calculated one from the Open Quantum Materials Database", "slab": {"atoms": 60, "thickness_A": 17.9, "surface_cell": {"a": 5.58, "b": 8.2, "gamma": 90.0}}}, "ground_state": {"method": "r²SCAN", "program": "dft", "energy_above_hull_meV_per_atom": 17, "magnetic_order": "none"}, "notes_on_the_results": {"notes": ["The remaining notes are on the crystal's structure and ground state.", "The crystal lies 17 meV per atom above another structure of this formula, a measured one (COD 1532747) in space group Pnma."]}, "run_times": {"this_property": ["The learned potential PET-OMat, first guess at the structure, which DFT may not use (10 atoms): 9 s on 4 vCPUs (AMD EPYC).", "The learned potential PET-OMat, screening and relaxations of candidate slabs, 3 runs (at most 128 atoms): from 47 s (1 face) to 9.0 min (14 faces) on 16 vCPUs, summing to 11 min.", "r²SCAN relaxation in a fixed cell, 6 runs (cell with vacuum): from 11 s (40 atoms, 9 k-points, 3 steps) to 25 s (40 atoms, 6 k-points, 6 steps) on 16 vCPUs, summing to 97 s.", "r²SCAN single point, 7 runs: from 6 s (10 atoms, 80 k-points) to 18 s (30 atoms, 6 k-points, cell with vacuum) on 4 vCPUs (AMD EPYC), summing to 75 s.", "r²SCAN single point, 5 runs (cell with vacuum): from 10 s (30 atoms, 16 k-points) to 27 s (60 atoms, 12 k-points) on 16 vCPUs, summing to 80 s.", "r²SCAN single point with band energies, 3 runs (cell with vacuum): from 17 s (40 atoms, 16 k-points, bands at 14 k-points) to 60 s (60 atoms, 12 k-points, bands at 29 k-points) on 16 vCPUs (AMD EPYC), summing to 2.0 min.", "r²SCAN single point with band energies, 2 runs (10 atoms, bands at 1 k-point): 3 s (50 k-points) and 4 s (4×4×4 k-mesh) on 4 vCPUs (AMD EPYC).", "HSE06 single point with band energies (10 atoms, 50 k-points, bands at 3 k-points): 11 s on 16 vCPUs (AMD EPYC).", "HSE06 single point, 3 runs (cell with vacuum): from 27 s (30 atoms, 9 k-points) to 43 s (40 atoms, 6 k-points) on 16 vCPUs (AMD EPYC), summing to 97 s.", "Together these used 4.8 vCPU-hours.", "These runs were for 3 cuts of its faces together."]}}